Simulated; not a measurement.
{"material": "amorphous Al₂O₃ on monolayer MoSe₂", "family": "amorphous insulators on monolayer channels", "design": {"channel": "MoSe2", "host": "Al", "guest": null, "share": 0.5, "nitrogen": 0}, "what": "one periodic stack of amorphous Al₂O₃ and monolayer MoSe₂, with two interfaces", "formula": "Al58Mo12H8O91Se24", "method": "A stack is periodic, with one perfect trigonal prismatic sheet of 12 formula units between the two faces of a film of the insulator. The film was melted and quenched alone by the learned potential PET-MAD, with every mass set to 25 u, and four hydrogens on each face, which extra anions balance (two H₂O in an oxide). Restraints kept it within 21 Å, the anions apart, and each hydrogen on an anion near its face. That potential, with D3's dispersion, laid the sheet on the film and set the stack's height. Then r²SCAN+rVV10 relaxed its atoms for up to about eight steps at Γ, and r²SCAN at one other k-point lined up the sheet and the film's middle by the potentials at their atoms. The insulator's edges are medians over 6 cells of the glass alone, which PET-MAD quenched and r²SCAN relaxed. They are from PBE0 with 1/ε∞ of exact exchange, in one snapshot of PET-MAD's zero-point and 300 K vibrations. The sheet is cut from the 2H crystal, as r²SCAN+rVV10 relaxes that. Its edges are the free sheet's in HSE06, each moved as spin–orbit coupling moves r²SCAN's. The code is our DFT code, but for the crystal, the spin–orbit shifts and the glass's ε∞, which are VASP's.", "check_against_measurements": {"summary": "This method failed its check, against 20 barriers for holes by photoemission on MoS₂ and WS₂ of one or more layers. A change of insulator was 1.31 eV off (root mean square), where 0.5 was allowed and predicting no change gives 1.28. The values were 1.0 eV off, and the worst, one each of TiO₂ and ZnO, 2.5 eV. Three changes of channel on silica were 0.95 eV off, against 0.57. Six conduction edges by internal photoemission were from 0.4 eV too low to 1.4 eV too high. These figures are from before hydrogen was tethered to the anions in the melt. The channel's gap, which the barrier for electrons subtracts, is unchecked, as are the density, the permittivity and the bonds.", "properties": {}}, "caveats": ["The barriers rest on the dipoles of the film's faces, which the potential and the assumed amount of hydrogen set, and the standard errors leave that out. The potential feels no long-range field, and nothing keeps a film unpolarised. So a stack's barriers are for the film's middle, between faces whose own can differ by 2 eV. An insulator that is grown on a sheet may meet it quite differently, and its screening of the sheet's gap isn't included.", "A stack has a gap if r²SCAN gives it over 0.3 eV at its one k-point. The others are averaged in, and the mean is unsound if they are the majority.", "By our own rule, a cell is partly crystallised if its cations' strongest Bragg peak is over half a perfect crystal's. Glassy ones have 0.15 to 0.4 of it, and some lie between.", "The hybrid's gaps of these glasses can miss those of real films by about 2 eV either way. Silica's is 9.9 eV against a measured 8.9 (Afanas'ev and Stesmans, 2000).", "The quick quench leaves defects in some films, such as molecules of water, or silicon with under four anions."], "this_stack": {"electron_barrier_ev": 2.46, "hole_barrier_ev": 2.991, "r2scan_gap_at_one_k_point_ev": 1.987}, "mean_of_all_stacks": {"electron_barrier_ev": 1.674, "hole_barrier_ev": 3.777, "percent_with_a_gap": 100.0}, "partly_crystallised": false, "strongest_bragg_peak_of_the_cations": 0.21, "closest_pair_across_without_hydrogen": {"atoms": "Se–O", "angstrom": 2.8}, "hydrogens_on_no_anion": 0, "quench_ps": 14.7, "structure_from_learned_potential": {"lattice_angstrom": [[11.46, 0.0, 0.0], [-5.73, 9.924, 0.0], [0.0, 0.0, 24.578]], "sites_fractional": [["Mo", 0.1536, 0.6733, 0.0641], ["Se", 0.8223, 0.3394, 0.9961], ["Se", 0.8177, 0.3373, 0.1313], ["Mo", 0.3205, 0.0072, 0.0615], ["Se", 0.9877, 0.6708, 0.9956], ["Se", 0.9868, 0.6738, 0.1308], ["Mo", 0.1525, 0.1725, 0.0624], ["Se", 0.8192, 0.8383, 0.9954], ["Se", 0.821, 0.839, 0.1306], ["Mo", 0.3227, 0.5056, 0.0646], ["Se", 0.9854, 0.1727, 0.9962], ["Se", 0.986, 0.1696, 0.1313], ["Mo", 0.4895, 0.8389, 0.0624], ["Se", 0.1528, 0.5046, 0.0003], ["Se", 0.1538, 0.5055, 0.1315], ["Mo", 0.4875, 0.3389, 0.0628], ["Se", 0.1523, 0.0063, 0.9942], ["Se", 0.1526, 0.0056, 0.1282], ["Mo", 0.6538, 0.6718, 0.0633], ["Se", 0.3205, 0.3404, 0.9958], ["Se", 0.3201, 0.3367, 0.1308], ["Mo", 0.8197, 0.005, 0.0632], ["Se", 0.4862, 0.6701, 0.9957], ["Se", 0.4892, 0.6741, 0.1311], ["Mo", 0.6542, 0.1725, 0.0625], ["Se", 0.32, 0.8373, 0.9954], ["Se", 0.3245, 0.8432, 0.1283], ["Mo", 0.8209, 0.5049, 0.0636], ["Se", 0.4879, 0.1734, 0.9946], ["Se", 0.4865, 0.1712, 0.129], ["Mo", 0.986, 0.8385, 0.0622], ["Se", 0.6544, 0.5052, 0.9963], ["Se", 0.6538, 0.5049, 0.1304], ["Mo", 0.9843, 0.3362, 0.0649], ["Se", 0.6547, 0.0057, 0.9952], ["Se", 0.6537, 0.006, 0.1301], ["O", 0.5038, 0.7498, 0.4933], ["O", 0.9299, 0.3694, 0.5129], ["O", 0.5113, 0.5253, 0.3901], ["O", 0.1923, 0.4842, 0.8791], ["O", 0.8502, 0.8831, 0.3664], ["Al", 0.7546, 0.9468, 0.3918], ["O", 0.8634, 0.0444, 0.7541], ["Al", 0.6763, 0.4307, 0.8101], ["O", 0.2731, 0.0982, 0.7921], ["O", 0.3866, 0.9801, 0.8196], ["Al", 0.4778, 0.9603, 0.343], ["Al", 0.4105, 0.9166, 0.6624], ["Al", 0.9775, 0.8249, 0.7158], ["O", 0.1407, 0.2253, 0.8824], ["O", 0.0211, 0.7448, 0.357], ["O", 0.9812, 0.7923, 0.5119], ["Al", 0.1674, 0.9874, 0.649], ["O", 0.144, 0.0794, 0.499], ["Al", 0.163, 0.6875, 0.7266], ["O", 0.5789, 0.3645, 0.6588], ["O", 0.3666, 0.2023, 0.569], ["O", 0.1526, 0.0059, 0.3716], ["O", 0.4021, 0.1627, 0.4569], ["O", 0.8537, 0.436, 0.6219], ["O", 0.6257, 0.3864, 0.4625], ["O", 0.8614, 0.5076, 0.8116], ["O", 0.6347, 0.9654, 0.5578], ["O", 0.868, 0.7614, 0.7809], ["Al", 0.1423, 0.3321, 0.8324], ["Al", 0.328, 0.8849, 0.2484], ["O", 0.0451, 0.9394, 0.2747], ["Al", 0.4543, 0.8873, 0.7865], ["Al", 0.2175, 0.0241, 0.2728], ["O", 0.3513, 0.8247, 0.7268], ["O", 0.1924, 0.9009, 0.4492], ["O", 0.2032, 0.231, 0.409], ["Al", 0.2317, 0.3992, 0.7286], ["O", 0.0815, 0.0037, 0.709], ["O", 0.215, 0.7104, 0.2458], ["Al", 0.7915, 0.3798, 0.4717], ["Al", 0.284, 0.6075, 0.8284], ["O", 0.2865, 0.9217, 0.6194], ["Al", 0.6655, 0.0372, 0.4921], ["O", 0.7056, 0.6655, 0.4798], ["Al", 0.2235, 0.5491, 0.6281], ["O", 0.4863, 0.914, 0.2728], ["O", 0.8399, 0.9059, 0.5496], ["O", 0.5032, 0.9728, 0.4643], ["O", 0.2962, 0.9466, 0.3126], ["O", 0.0714, 0.3913, 0.3999], ["O", 0.5279, 0.3056, 0.8527], ["Al", 0.1394, 0.7605, 0.6135], ["Al", 0.9588, 0.4928, 0.5614], ["O", 0.6146, 0.7254, 0.5739], ["Al", 0.21, 0.2595, 0.338], ["O", 0.4488, 0.4296, 0.5066], ["O", 0.83, 0.411, 0.3956], ["Al", 0.9873, 0.476, 0.7854], ["Al", 0.9464, 0.3837, 0.6669], ["Al", 0.407, 0.569, 0.3572], ["Al", 0.198, 0.9129, 0.8072], ["O", 0.6055, 0.7679, 0.743], ["O", 0.0688, 0.5445, 0.3224], ["O", 0.5967, 0.25, 0.7705], ["O", 0.0409, 0.8076, 0.6489], ["Al", 0.961, 0.2143, 0.7457], ["Al", 0.5161, 0.4414, 0.701], ["Al", 0.2062, 0.1745, 0.56], ["Al", 0.6057, 0.8622, 0.2897], ["Al", 0.7082, 0.7179, 0.6292], ["O", 0.5289, 0.0972, 0.664], ["O", 0.8934, 0.1698, 0.5991], ["O", 0.8379, 0.5143, 0.5191], ["Al", 0.4878, 0.7669, 0.5668], ["O", 0.9999, 0.5228, 0.7167], ["Al", 0.464, 0.1996, 0.6274], ["Al", 0.6806, 0.7986, 0.5062], ["Al", 0.7857, 0.0005, 0.5942], ["O", 0.062, 0.4367, 0.602], ["O", 0.0932, 0.0288, 0.5953], ["Al", 0.0674, 0.3849, 0.328], ["Al", 0.9129, 0.6864, 0.833], ["O", 0.3157, 0.1312, 0.6736], ["O", 0.2619, 0.715, 0.4855], ["Al", 0.7169, 0.9427, 0.7231], ["Al", 0.2018, 0.872, 0.3772], ["O", 0.0528, 0.2182, 0.309], ["O", 0.9893, 0.3285, 0.8041], ["O", 0.8198, 0.25, 0.7101], ["Al", 0.0049, 0.2813, 0.5506], ["O", 0.3477, 0.3404, 0.7175], ["O", 0.7633, 0.9857, 0.2699], ["O", 0.3498, 0.8573, 0.3877], ["O", 0.0723, 0.812, 0.8539], ["O", 0.7491, 0.6059, 0.5917], ["Al", 0.8202, 0.654, 0.5251], ["Al", 0.9899, 0.8856, 0.3404], ["Al", 0.6461, 0.1656, 0.7205], ["O", 0.1538, 0.6204, 0.7953], ["Al", 0.223, 0.1572, 0.7332], ["Al", 0.7106, 0.6893, 0.7463], ["O", 0.3384, 0.6371, 0.4016], ["O", 0.1889, 0.6719, 0.6545], ["Al", 0.184, 0.5586, 0.4413], ["O", 0.7412, 0.5817, 0.8633], ["Al", 0.3222, 0.4621, 0.5322], ["O", 0.2989, 0.0031, 0.2165], ["O", 0.7345, 0.9434, 0.4617], ["O", 0.1296, 0.2309, 0.7675], ["Al", 0.2203, 0.0773, 0.4379], ["O", 0.1961, 0.3184, 0.569], ["O", 0.8209, 0.1175, 0.375], ["O", 0.2628, 0.4334, 0.3242], ["O", 0.6005, 0.2904, 0.5663], ["O", 0.8097, 0.7382, 0.6872], ["Al", 0.974, 0.5737, 0.3745], ["Al", 0.4078, 0.794, 0.4451], ["O", 0.5565, 0.597, 0.6692], ["O", 0.07, 0.3399, 0.6958], ["Al", 0.1223, 0.7485, 0.4871], ["O", 0.2812, 0.4717, 0.7941], ["Al", 0.527, 0.1254, 0.4361], ["O", 0.8786, 0.2895, 0.3063], ["O", 0.504, 0.6776, 0.2942], ["O", 0.0833, 0.667, 0.5554], ["O", 0.7332, 0.9038, 0.6542], ["O", 0.5907, 0.8866, 0.3608], ["Al", 0.876, 0.1289, 0.3044], ["Al", 0.4772, 0.6921, 0.6881], ["Al", 0.7059, 0.4349, 0.6053], ["Al", 0.4882, 0.2909, 0.5138], ["O", 0.4665, 0.8051, 0.6385], ["O", 0.6227, 0.511, 0.7606], ["O", 0.0538, 0.6094, 0.4375], ["O", 0.604, 0.0026, 0.7485], ["O", 0.5817, 0.1347, 0.3659], ["Al", 0.5731, 0.5091, 0.451], ["Al", 0.444, 0.1552, 0.8091], ["Al", 0.7724, 0.244, 0.3669], ["O", 0.343, 0.5949, 0.576], ["O", 0.3114, 0.5531, 0.6893], ["Al", 0.0046, 0.9482, 0.5334], ["O", 0.2958, 0.2023, 0.2933], ["O", 0.9932, 0.1845, 0.4931], ["O", 0.2121, 0.4448, 0.4807], ["O", 0.6981, 0.1985, 0.4637], ["O", 0.1181, 0.8108, 0.7481], ["Al", 0.1044, 0.2883, 0.4448], ["O", 0.4271, 0.7596, 0.8296], ["H", 0.1249, 0.6157, 0.2949], ["H", 0.462, 0.6281, 0.2614], ["H", 0.3645, 0.2672, 0.2697], ["H", 0.1494, 0.6803, 0.217], ["H", 0.1081, 0.134, 0.8711], ["H", 0.6894, 0.615, 0.8815], ["H", 0.1627, 0.4862, 0.9157], ["H", 0.4955, 0.3259, 0.8855]]}, "structure_after_r2scan": {"lattice_angstrom": [[11.46, 0.0, 0.0], [-5.73, 9.924, 0.0], [0.0, 0.0, 24.578]], "sites_fractional": [["Mo", 0.1007, 0.6789, 0.0566], ["Se", 0.7688, 0.3445, 0.9892], ["Se", 0.7658, 0.3434, 0.1249], ["Mo", 0.2683, 0.0116, 0.0558], ["Se", 0.9345, 0.6784, 0.9889], ["Se", 0.9349, 0.6787, 0.1247], ["Mo", 0.1016, 0.1781, 0.0574], ["Se", 0.7686, 0.8451, 0.9892], ["Se", 0.7689, 0.845, 0.1247], ["Mo", 0.2695, 0.5116, 0.0581], ["Se", 0.9355, 0.1782, 0.9895], ["Se", 0.9341, 0.176, 0.1255], ["Mo", 0.4353, 0.8438, 0.0555], ["Se", 0.099, 0.5097, 0.9925], ["Se", 0.1005, 0.5113, 0.1249], ["Mo", 0.4348, 0.3448, 0.0569], ["Se", 0.1009, 0.0125, 0.9889], ["Se", 0.1033, 0.011, 0.1245], ["Mo", 0.6019, 0.6786, 0.0569], ["Se", 0.2681, 0.3453, 0.9903], ["Se", 0.269, 0.3442, 0.1254], ["Mo", 0.7686, 0.0115, 0.057], ["Se", 0.4342, 0.6758, 0.9889], ["Se", 0.4366, 0.6799, 0.1248], ["Mo", 0.601, 0.1781, 0.0563], ["Se", 0.2677, 0.8439, 0.9879], ["Se", 0.2693, 0.8452, 0.1219], ["Mo", 0.7689, 0.5114, 0.0569], ["Se", 0.4346, 0.1787, 0.9885], ["Se", 0.4341, 0.1773, 0.1237], ["Mo", 0.9353, 0.8451, 0.0568], ["Se", 0.6015, 0.5113, 0.9896], ["Se", 0.602, 0.5115, 0.1245], ["Mo", 0.9322, 0.3417, 0.0581], ["Se", 0.6026, 0.0117, 0.9886], ["Se", 0.6006, 0.0109, 0.124], ["O", 0.5158, 0.7488, 0.4947], ["O", 0.9434, 0.3693, 0.514], ["O", 0.5245, 0.527, 0.3918], ["O", 0.206, 0.4811, 0.8814], ["O", 0.862, 0.8824, 0.3683], ["Al", 0.7677, 0.9467, 0.3938], ["O", 0.8744, 0.043, 0.7562], ["Al", 0.6882, 0.4295, 0.8118], ["O", 0.2843, 0.097, 0.794], ["O", 0.3981, 0.9785, 0.821], ["Al", 0.4942, 0.9613, 0.3456], ["Al", 0.4221, 0.9148, 0.6638], ["Al", 0.9889, 0.8231, 0.7177], ["O", 0.141, 0.2158, 0.8826], ["O", 0.0328, 0.7435, 0.3583], ["O", 0.9944, 0.7916, 0.5137], ["Al", 0.179, 0.9857, 0.6509], ["O", 0.1557, 0.0778, 0.5008], ["Al", 0.174, 0.6861, 0.7283], ["O", 0.5907, 0.3622, 0.6601], ["O", 0.3791, 0.2018, 0.5707], ["O", 0.1621, 0.0043, 0.374], ["O", 0.4143, 0.1614, 0.4589], ["O", 0.8659, 0.4352, 0.6231], ["O", 0.6378, 0.3856, 0.4638], ["O", 0.8728, 0.5061, 0.8133], ["O", 0.6477, 0.9646, 0.5595], ["O", 0.8792, 0.7595, 0.7827], ["Al", 0.1525, 0.3293, 0.8335], ["Al", 0.341, 0.8857, 0.2508], ["O", 0.0541, 0.9377, 0.2759], ["Al", 0.4657, 0.8857, 0.7879], ["Al", 0.2256, 0.021, 0.2714], ["O", 0.3622, 0.8237, 0.7283], ["O", 0.2055, 0.9001, 0.4507], ["O", 0.2171, 0.2314, 0.4108], ["Al", 0.2441, 0.3977, 0.7302], ["O", 0.0928, 0.002, 0.7108], ["O", 0.2414, 0.7101, 0.2442], ["Al", 0.8048, 0.3797, 0.473], ["Al", 0.2959, 0.6051, 0.83], ["O", 0.2984, 0.9201, 0.6208], ["Al", 0.6786, 0.0368, 0.494], ["O", 0.7184, 0.6648, 0.4814], ["Al", 0.2349, 0.5468, 0.6302], ["O", 0.4999, 0.9173, 0.2755], ["O", 0.8516, 0.9038, 0.5518], ["O", 0.5169, 0.9726, 0.4654], ["O", 0.3006, 0.9422, 0.3128], ["O", 0.0845, 0.3912, 0.4014], ["O", 0.5405, 0.3043, 0.8534], ["Al", 0.1513, 0.7589, 0.615], ["Al", 0.9713, 0.492, 0.5625], ["O", 0.6258, 0.7236, 0.5756], ["Al", 0.2229, 0.2576, 0.3396], ["O", 0.4614, 0.4288, 0.5082], ["O", 0.8441, 0.4105, 0.397], ["Al", 0.9979, 0.474, 0.7865], ["Al", 0.9581, 0.3823, 0.6681], ["Al", 0.4188, 0.5688, 0.3587], ["Al", 0.209, 0.9116, 0.8095], ["O", 0.6177, 0.7663, 0.7443], ["O", 0.0837, 0.5444, 0.3231], ["O", 0.6078, 0.2476, 0.7713], ["O", 0.0537, 0.806, 0.6509], ["Al", 0.9727, 0.2124, 0.7467], ["Al", 0.5282, 0.4393, 0.7023], ["Al", 0.2185, 0.1735, 0.5617], ["Al", 0.617, 0.8616, 0.2915], ["Al", 0.7199, 0.7158, 0.6305], ["O", 0.5406, 0.0953, 0.6653], ["O", 0.9064, 0.169, 0.6008], ["O", 0.8508, 0.5141, 0.5201], ["Al", 0.499, 0.7649, 0.5683], ["O", 0.0108, 0.5212, 0.718], ["Al", 0.4756, 0.1973, 0.6288], ["Al", 0.6924, 0.7974, 0.508], ["Al", 0.7982, 0.9998, 0.5963], ["O", 0.0738, 0.4355, 0.6033], ["O", 0.1055, 0.028, 0.597], ["Al", 0.082, 0.3841, 0.3295], ["Al", 0.9234, 0.685, 0.8351], ["O", 0.3274, 0.1294, 0.6752], ["O", 0.2749, 0.7147, 0.4871], ["Al", 0.7286, 0.9415, 0.7248], ["Al", 0.2134, 0.8722, 0.3785], ["O", 0.0654, 0.2161, 0.3114], ["O", 0.001, 0.3273, 0.8052], ["O", 0.8318, 0.2475, 0.7111], ["Al", 0.0169, 0.2803, 0.552], ["O", 0.3599, 0.3388, 0.719], ["O", 0.7743, 0.985, 0.2715], ["O", 0.3626, 0.8593, 0.3888], ["O", 0.0826, 0.8109, 0.8562], ["O", 0.7611, 0.6041, 0.5931], ["Al", 0.833, 0.6536, 0.5267], ["Al", 0.001, 0.8845, 0.3417], ["Al", 0.6578, 0.164, 0.7217], ["O", 0.1652, 0.6172, 0.7967], ["Al", 0.2347, 0.1557, 0.7348], ["Al", 0.7226, 0.6876, 0.7477], ["O", 0.3504, 0.6378, 0.4028], ["O", 0.2004, 0.6701, 0.6562], ["Al", 0.1969, 0.558, 0.4429], ["O", 0.7512, 0.5791, 0.8646], ["Al", 0.3347, 0.4613, 0.5339], ["O", 0.3087, 0.9987, 0.2159], ["O", 0.7469, 0.9425, 0.4636], ["O", 0.1412, 0.2296, 0.7684], ["Al", 0.2323, 0.076, 0.4398], ["O", 0.2083, 0.3174, 0.5705], ["O", 0.8331, 0.1167, 0.3763], ["O", 0.2758, 0.432, 0.3258], ["O", 0.6133, 0.2887, 0.5675], ["O", 0.8217, 0.7374, 0.6886], ["Al", 0.988, 0.5733, 0.3755], ["Al", 0.4204, 0.7942, 0.4465], ["O", 0.5682, 0.5947, 0.6705], ["O", 0.0827, 0.3391, 0.6969], ["Al", 0.1353, 0.7481, 0.4885], ["O", 0.2931, 0.4689, 0.7961], ["Al", 0.5405, 0.1261, 0.438], ["O", 0.8929, 0.2893, 0.3077], ["O", 0.5129, 0.6771, 0.2957], ["O", 0.0963, 0.6659, 0.5567], ["O", 0.7447, 0.9025, 0.656], ["O", 0.6036, 0.8859, 0.3628], ["Al", 0.889, 0.128, 0.3056], ["Al", 0.4902, 0.6909, 0.6893], ["Al", 0.7175, 0.433, 0.6066], ["Al", 0.5011, 0.2902, 0.5153], ["O", 0.478, 0.8035, 0.6399], ["O", 0.6353, 0.5092, 0.7616], ["O", 0.0676, 0.6094, 0.4385], ["O", 0.6153, 0.0009, 0.7498], ["O", 0.5962, 0.1356, 0.3678], ["Al", 0.5855, 0.5086, 0.4526], ["Al", 0.4557, 0.1537, 0.8104], ["Al", 0.7871, 0.2448, 0.3681], ["O", 0.3544, 0.593, 0.5779], ["O", 0.324, 0.5526, 0.6913], ["Al", 0.0164, 0.9468, 0.5354], ["O", 0.3055, 0.1986, 0.2937], ["O", 0.0052, 0.1841, 0.4943], ["O", 0.2252, 0.4444, 0.4822], ["O", 0.7109, 0.1982, 0.4662], ["O", 0.1289, 0.8088, 0.7505], ["Al", 0.117, 0.288, 0.4463], ["O", 0.4387, 0.7577, 0.831], ["H", 0.1408, 0.6147, 0.2959], ["H", 0.4626, 0.6297, 0.2637], ["H", 0.3844, 0.2635, 0.2744], ["H", 0.1777, 0.6716, 0.215], ["H", 0.1096, 0.1263, 0.869], ["H", 0.6978, 0.6092, 0.8837], ["H", 0.1551, 0.4845, 0.9121], ["H", 0.5093, 0.3242, 0.8867]]}, "definitions": "The barrier for holes is the channel's valence edge less the insulator's, and that for electrons is the insulator's conduction edge less the channel's. By our own rule, the glass's valence edge passes over one filled level for every 20 anions, which in oxides usually puts it 0.2 to 0.7 eV under the highest, and with nitrogen can put it further. Its conduction edge passes over up to as many empty levels that are spread over fewer than ten atoms.", "run_times": ["r²SCAN and HSE06 on the channel in our DFT code, 2 runs (3 to 12 atoms): 10 to 58 s each on 16 vCPUs (AMD EPYC).", "melt, quench and vibrations of the glass with PET-MAD, 6 runs (125 atoms): 1,840 to 2,189 s each on 4 vCPUs (Intel Xeon).", "r²SCAN relaxation of the glass in our DFT code, 6 runs (125 atoms): 111 to 282 s each on 16 vCPUs (AMD EPYC, Intel Xeon).", "levels of the glass in our DFT code, once with HSE06 and twice with dielectric-dependent PBE0, 6 runs (125 atoms): 141 to 354 s each on 16 vCPUs (AMD EPYC, Intel Xeon).", "melt and quench of the film with PET-MAD, 16 runs (157 atoms): 1,715 to 5,771 s each on 4 vCPUs (AMD EPYC).", "relaxation of the sheet on the film with PET-MAD and D3, 16 runs (193 atoms): 701 to 1,358 s each on 4 vCPUs (AMD EPYC).", "r²SCAN+rVV10 relaxation of the stack in our DFT code, 16 runs (193 atoms): 76 to 397 s each on 16 vCPUs (AMD EPYC, Intel Xeon)."]}